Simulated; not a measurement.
{"material": "amorphous Nd₀.₅Zn₀.₅O₀.₉₁N₀.₂₃ on monolayer WSe₂", "family": "amorphous insulators on monolayer channels", "design": {"channel": "WSe2", "host": "Zn", "guest": "Nd", "share": 0.5, "nitrogen": 0.2}, "what": "one periodic stack of amorphous Nd₀.₅Zn₀.₅O₀.₉₁N₀.₂₃ and monolayer WSe₂, with two interfaces", "formula": "Nd31W12Zn31H8N15O59Se24", "method": "A stack is periodic, with one perfect trigonal prismatic sheet of 12 formula units between the two faces of a film of the insulator. The film was melted and quenched alone by the learned potential PET-MAD, with every mass set to 25 u, and four hydrogens on each face, which extra anions balance (two H₂O in an oxide). Restraints kept it within 21 Å, the anions apart, and each hydrogen on an anion near its face. That potential, with D3's dispersion, laid the sheet on the film and set the stack's height. Then r²SCAN+rVV10 relaxed its atoms for up to about eight steps at Γ, and r²SCAN at one other k-point lined up the sheet and the film's middle by the potentials at their atoms. The insulator's edges are medians over 5 cells of the glass alone, which PET-MAD quenched and r²SCAN relaxed. They are from PBE0 with 1/ε∞ of exact exchange, in one snapshot of PET-MAD's zero-point and 300 K vibrations. The sheet is cut from the 2H crystal, as r²SCAN+rVV10 relaxes that. Its edges are the free sheet's in HSE06, each moved as spin–orbit coupling moves r²SCAN's. The code is our DFT code, but for the crystal, the spin–orbit shifts and the glass's ε∞, which are VASP's.", "check_against_measurements": {"summary": "This method failed its check, against 20 barriers for holes by photoemission on MoS₂ and WS₂ of one or more layers. A change of insulator was 1.31 eV off (root mean square), where 0.5 was allowed and predicting no change gives 1.28. The values were 1.0 eV off, and the worst, one each of TiO₂ and ZnO, 2.5 eV. Three changes of channel on silica were 0.95 eV off, against 0.57. Six conduction edges by internal photoemission were from 0.4 eV too low to 1.4 eV too high. These figures are from before hydrogen was tethered to the anions in the melt. The channel's gap, which the barrier for electrons subtracts, is unchecked, as are the density, the permittivity and the bonds.", "properties": {}}, "known_limit": "Where our DFT code holds a lanthanide's 4f shell in the core, it uses pslibrary's PAW files with an added f projector. That projector was set by agreement with VASP, so a repeat in VASP isn't wholly independent.", "caveats": ["The barriers rest on the dipoles of the film's faces, which the potential and the assumed amount of hydrogen set, and the standard errors leave that out. The potential feels no long-range field, and nothing keeps a film unpolarised. So a stack's barriers are for the film's middle, between faces whose own can differ by 2 eV. An insulator that is grown on a sheet may meet it quite differently, and its screening of the sheet's gap isn't included.", "A stack has a gap if r²SCAN gives it over 0.3 eV at its one k-point. The others are averaged in, and the mean is unsound if they are the majority.", "The learned potential treated Nd as La. DFT has Nd with its 4f shell in the core, so the edges leave out any 4f levels.", "By our own rule, a cell is partly crystallised if its cations' strongest Bragg peak is over half a perfect crystal's. Glassy ones have 0.15 to 0.4 of it, and some lie between.", "The hybrid's gaps of these glasses can miss those of real films by about 2 eV either way. Silica's is 9.9 eV against a measured 8.9 (Afanas'ev and Stesmans, 2000).", "The quick quench leaves defects in some films, such as molecules of water, or silicon with under four anions."], "this_stack": {"electron_barrier_ev": 1.395, "hole_barrier_ev": -0.028, "r2scan_gap_at_one_k_point_ev": 1.004}, "mean_of_all_stacks": {"electron_barrier_ev": 1.519, "hole_barrier_ev": -0.146, "percent_with_a_gap": 81.25}, "partly_crystallised": false, "strongest_bragg_peak_of_the_cations": 0.275, "closest_pair_across_without_hydrogen": {"atoms": "Se–O", "angstrom": 3.03}, "hydrogens_on_no_anion": 0, "oxygens_with_two_or_more_hydrogens": 0, "quench_ps": 15.6, "structure_from_learned_potential": {"lattice_angstrom": [[11.424, 0.0, 0.0], [-5.712, 9.894, 0.0], [0.0, 0.0, 26.654]], "sites_fractional": [["W", 0.1698, 0.6504, 0.0604], ["Se", 0.8349, 0.3171, 0.0001], ["Se", 0.8351, 0.3186, 0.1251], ["W", 0.3351, 0.9844, 0.0617], ["Se", 0.9997, 0.6485, 0.999], ["Se", 0.0044, 0.6517, 0.1219], ["W", 0.169, 0.1526, 0.0623], ["Se", 0.8359, 0.8195, 0.999], ["Se", 0.8367, 0.8169, 0.121], ["W", 0.3359, 0.4854, 0.0617], ["Se", 0.0021, 0.1525, 0.0004], ["Se", 0.0009, 0.1508, 0.1248], ["W", 0.5027, 0.8179, 0.0609], ["Se", 0.1681, 0.482, 0.9988], ["Se", 0.1692, 0.486, 0.1242], ["W", 0.5023, 0.3203, 0.0625], ["Se", 0.1704, 0.9873, 0.9992], ["Se", 0.1676, 0.9834, 0.1237], ["W", 0.6675, 0.6498, 0.0605], ["Se", 0.3358, 0.318, 0.9997], ["Se", 0.3348, 0.3194, 0.1249], ["W", 0.835, 0.986, 0.0615], ["Se", 0.5016, 0.6509, 0.9978], ["Se", 0.5036, 0.6525, 0.1236], ["W", 0.6695, 0.1513, 0.0625], ["Se", 0.3366, 0.8195, 0.9987], ["Se", 0.3349, 0.8164, 0.123], ["W", 0.8332, 0.4831, 0.0618], ["Se", 0.5034, 0.1534, 0.0012], ["Se", 0.501, 0.1511, 0.1242], ["W", 0.0039, 0.8184, 0.0604], ["Se", 0.6676, 0.4831, 0.9986], ["Se", 0.6695, 0.4867, 0.1245], ["W", 0.0014, 0.3183, 0.0626], ["Se", 0.6689, 0.9856, 0.9985], ["Se", 0.6682, 0.9831, 0.124], ["Zn", 0.3064, 0.1297, 0.65], ["N", 0.2254, 0.7742, 0.7455], ["O", 0.4142, 0.1135, 0.8847], ["O", 0.8012, 0.8306, 0.2351], ["O", 0.4041, 0.2444, 0.706], ["O", 0.5039, 0.4071, 0.3271], ["O", 0.615, 0.9724, 0.571], ["Zn", 0.1894, 0.1306, 0.4352], ["O", 0.887, 0.224, 0.5866], ["O", 0.7227, 0.9276, 0.7653], ["Zn", 0.315, 0.1631, 0.7664], ["O", 0.5987, 0.5607, 0.6547], ["O", 0.0154, 0.1385, 0.3092], ["Nd", 0.6429, 0.3757, 0.6301], ["O", 0.6197, 0.0443, 0.4609], ["O", 0.5401, 0.1106, 0.3381], ["O", 0.8262, 0.418, 0.7808], ["O", 0.5708, 0.2605, 0.2466], ["Zn", 0.5719, 0.0964, 0.2631], ["O", 0.3441, 0.9933, 0.5376], ["O", 0.2429, 0.4282, 0.3337], ["Nd", 0.548, 0.1887, 0.4912], ["O", 0.409, 0.2866, 0.6029], ["O", 0.8347, 0.536, 0.6785], ["Zn", 0.4317, 0.4708, 0.7859], ["Nd", 0.5912, 0.7355, 0.7073], ["Nd", 0.2536, 0.253, 0.2829], ["O", 0.1131, 0.3268, 0.2348], ["Zn", 0.4659, 0.9873, 0.5865], ["Nd", 0.3196, 0.9088, 0.8259], ["Nd", 0.6665, 0.8164, 0.8474], ["Zn", 0.8194, 0.695, 0.6503], ["Nd", 0.6088, 0.7212, 0.5719], ["Zn", 0.9673, 0.8883, 0.5712], ["Zn", 0.8754, 0.3605, 0.5499], ["O", 0.3249, 0.8467, 0.4078], ["Nd", 0.2062, 0.841, 0.2402], ["Nd", 0.9743, 0.5434, 0.8591], ["N", 0.6882, 0.8354, 0.4927], ["O", 0.1977, 0.0274, 0.2708], ["Zn", 0.3178, 0.6711, 0.7674], ["Nd", 0.8962, 0.8557, 0.4546], ["O", 0.9682, 0.6825, 0.4508], ["O", 0.1759, 0.6354, 0.281], ["N", 0.4875, 0.6275, 0.3912], ["Nd", 0.3542, 0.4328, 0.6526], ["Zn", 0.6631, 0.7354, 0.365], ["O", 0.9736, 0.1185, 0.6777], ["O", 0.1283, 0.5185, 0.4203], ["Zn", 0.9853, 0.6451, 0.5668], ["O", 0.2637, 0.1902, 0.3674], ["Zn", 0.0863, 0.8476, 0.7549], ["N", 0.1322, 0.0127, 0.613], ["O", 0.1469, 0.1455, 0.8989], ["O", 0.8897, 0.5255, 0.3531], ["Nd", 0.7434, 0.064, 0.6489], ["Nd", 0.0677, 0.6202, 0.6819], ["Nd", 0.8846, 0.4458, 0.4388], ["N", 0.1687, 0.0135, 0.7978], ["O", 0.4273, 0.9141, 0.2524], ["O", 0.9836, 0.7206, 0.8125], ["Nd", 0.1766, 0.463, 0.5036], ["N", 0.929, 0.6497, 0.2392], ["O", 0.6121, 0.6402, 0.7873], ["O", 0.7454, 0.851, 0.6374], ["Zn", 0.9957, 0.592, 0.2952], ["O", 0.4302, 0.32, 0.8156], ["O", 0.8413, 0.7697, 0.3705], ["O", 0.7408, 0.5036, 0.8607], ["O", 0.4245, 0.6242, 0.2647], ["O", 0.9985, 0.0181, 0.5209], ["Zn", 0.5569, 0.6786, 0.4581], ["N", 0.1586, 0.7139, 0.6032], ["O", 0.8889, 0.0107, 0.8504], ["Nd", 0.8275, 0.082, 0.5089], ["O", 0.8381, 0.2647, 0.3719], ["O", 0.8938, 0.0505, 0.4187], ["O", 0.1505, 0.7809, 0.8938], ["Zn", 0.3019, 0.2006, 0.8632], ["O", 0.0699, 0.2606, 0.7939], ["Nd", 0.2883, 0.6522, 0.3651], ["Nd", 0.6898, 0.0421, 0.376], ["N", 0.3377, 0.5248, 0.7403], ["Zn", 0.0359, 0.2931, 0.6358], ["O", 0.694, 0.8774, 0.3204], ["Zn", 0.3094, 0.6946, 0.5829], ["O", 0.3841, 0.0073, 0.6461], ["Zn", 0.3628, 0.8878, 0.6997], ["Nd", 0.9487, 0.918, 0.3035], ["N", 0.9277, 0.814, 0.7114], ["Zn", 0.4519, 0.5391, 0.3209], ["O", 0.45, 0.7996, 0.8162], ["Nd", 0.0135, 0.9054, 0.8784], ["Zn", 0.5404, 0.1726, 0.721], ["O", 0.8493, 0.3089, 0.8754], ["N", 0.359, 0.7058, 0.5114], ["N", 0.8453, 0.6931, 0.5718], ["Zn", 0.977, 0.7112, 0.3795], ["N", 0.6854, 0.2281, 0.677], ["O", 0.744, 0.0981, 0.2559], ["O", 0.1894, 0.3504, 0.5866], ["N", 0.7138, 0.3697, 0.5414], ["O", 0.4158, 0.648, 0.6253], ["N", 0.5128, 0.0895, 0.7847], ["Nd", 0.6462, 0.2729, 0.8425], ["O", 0.1953, 0.2947, 0.4591], ["Nd", 0.207, 0.799, 0.4804], ["Nd", 0.7896, 0.5996, 0.7662], ["O", 0.1585, 0.5007, 0.8601], ["O", 0.7927, 0.7455, 0.8823], ["Zn", 0.5267, 0.8712, 0.4957], ["O", 0.1386, 0.9485, 0.4324], ["N", 0.0284, 0.4018, 0.6915], ["O", 0.3676, 0.2057, 0.4731], ["O", 0.9384, 0.298, 0.4797], ["O", 0.6306, 0.3463, 0.4194], ["Zn", 0.223, 0.5056, 0.2579], ["O", 0.1027, 0.809, 0.3265], ["Nd", 0.6715, 0.3488, 0.3305], ["Zn", 0.1405, 0.3966, 0.7442], ["O", 0.5568, 0.5325, 0.4994], ["O", 0.5356, 0.9007, 0.6962], ["Nd", 0.2998, 0.0035, 0.3595], ["Nd", 0.9619, 0.0468, 0.7637], ["Nd", 0.4471, 0.3912, 0.4174], ["Zn", 0.711, 0.5326, 0.5266], ["O", 0.023, 0.5371, 0.5224], ["Zn", 0.8428, 0.3448, 0.7163], ["Nd", 0.0455, 0.2721, 0.3867], ["Zn", 0.9943, 0.9623, 0.6637], ["Nd", 0.5961, 0.8443, 0.2435], ["Nd", 0.0179, 0.2451, 0.8763], ["Zn", 0.9333, 0.2028, 0.2557], ["Zn", 0.2062, 0.8969, 0.6019], ["Zn", 0.5849, 0.9752, 0.7676], ["Nd", 0.2313, 0.1864, 0.5448], ["H", 0.8318, 0.8133, 0.2037], ["H", 0.8433, 0.6521, 0.2471], ["H", 0.584, 0.2813, 0.2114], ["H", 0.9052, 0.59, 0.2083], ["H", 0.4059, 0.1028, 0.9206], ["H", 0.191, 0.7828, 0.9257], ["H", 0.7474, 0.5893, 0.874], ["H", 0.2499, 0.5619, 0.8704]]}, "structure_after_r2scan": {"lattice_angstrom": [[11.424, 0.0, 0.0], [-5.712, 9.894, 0.0], [0.0, 0.0, 26.654]], "sites_fractional": [["W", 0.1696, 0.593, 0.0616], ["Se", 0.8352, 0.2592, 0.0003], ["Se", 0.8356, 0.2621, 0.1266], ["W", 0.3361, 0.9277, 0.0636], ["Se", 0.0011, 0.5934, 0.9994], ["Se", 0.0037, 0.5922, 0.1238], ["W", 0.1683, 0.0954, 0.0642], ["Se", 0.8366, 0.7617, 0.0], ["Se", 0.8359, 0.759, 0.1253], ["W", 0.335, 0.4272, 0.0631], ["Se", 0.0017, 0.0936, 0.0012], ["Se", 0.0014, 0.095, 0.1272], ["W", 0.5017, 0.7606, 0.0628], ["Se", 0.1682, 0.4248, 0.9997], ["Se", 0.1693, 0.4287, 0.126], ["W", 0.5012, 0.2607, 0.0637], ["Se", 0.1691, 0.9301, 0.0012], ["Se", 0.1682, 0.9263, 0.1263], ["W", 0.6693, 0.5943, 0.0624], ["Se", 0.334, 0.2595, 0.0006], ["Se", 0.3354, 0.2621, 0.1268], ["W", 0.836, 0.9271, 0.0638], ["Se", 0.502, 0.594, 0.9999], ["Se", 0.5028, 0.5944, 0.1255], ["W", 0.6694, 0.0946, 0.064], ["Se", 0.3364, 0.7624, 0.9998], ["Se", 0.3337, 0.7586, 0.1255], ["W", 0.8345, 0.426, 0.0622], ["Se", 0.503, 0.0945, 0.0014], ["Se", 0.5023, 0.0946, 0.1267], ["W", 0.0022, 0.7603, 0.0629], ["Se", 0.6668, 0.426, 0.9998], ["Se", 0.6697, 0.4284, 0.1253], ["W", 0.0019, 0.261, 0.0638], ["Se", 0.67, 0.9281, 0.0008], ["Se", 0.6681, 0.9266, 0.1261], ["Zn", 0.3194, 0.1583, 0.6449], ["N", 0.2253, 0.7882, 0.7497], ["O", 0.4263, 0.1327, 0.8802], ["O", 0.7947, 0.8386, 0.242], ["O", 0.3811, 0.2747, 0.7026], ["O", 0.4649, 0.3836, 0.3334], ["O", 0.6348, 0.0068, 0.5722], ["Zn", 0.1627, 0.1055, 0.4478], ["O", 0.9092, 0.2418, 0.5828], ["O", 0.7344, 0.9577, 0.7535], ["Zn", 0.3303, 0.1717, 0.7616], ["O", 0.6146, 0.5824, 0.6591], ["O", 0.9996, 0.1342, 0.3152], ["Nd", 0.6624, 0.4179, 0.6195], ["O", 0.6261, 0.0721, 0.4665], ["O", 0.5226, 0.1142, 0.3384], ["O", 0.8075, 0.4415, 0.7711], ["O", 0.6091, 0.2886, 0.2501], ["Zn", 0.5724, 0.1061, 0.265], ["O", 0.3738, 0.9849, 0.5379], ["O", 0.2213, 0.4296, 0.3397], ["Nd", 0.5406, 0.2005, 0.4972], ["O", 0.4271, 0.3149, 0.5989], ["O", 0.8587, 0.5704, 0.6683], ["Zn", 0.4347, 0.4809, 0.78], ["Nd", 0.5877, 0.7613, 0.6992], ["Nd", 0.2347, 0.2542, 0.2952], ["O", 0.1053, 0.3263, 0.2405], ["Zn", 0.4907, 0.0146, 0.6001], ["Nd", 0.3287, 0.9299, 0.8261], ["Nd", 0.6752, 0.8297, 0.8335], ["Zn", 0.8447, 0.745, 0.6434], ["Nd", 0.6238, 0.7256, 0.5696], ["Zn", 0.9903, 0.9176, 0.5621], ["Zn", 0.8755, 0.3723, 0.5513], ["O", 0.3407, 0.8644, 0.4079], ["Nd", 0.2086, 0.8493, 0.2505], ["Nd", 0.957, 0.5486, 0.8435], ["N", 0.6828, 0.8488, 0.4949], ["O", 0.1957, 0.034, 0.2786], ["Zn", 0.324, 0.69, 0.767], ["Nd", 0.8719, 0.8615, 0.4562], ["O", 0.8955, 0.6617, 0.4575], ["O", 0.1749, 0.6469, 0.2882], ["N", 0.4705, 0.6183, 0.3971], ["Nd", 0.3726, 0.4538, 0.6535], ["Zn", 0.6463, 0.7434, 0.3737], ["O", 0.9933, 0.1463, 0.6739], ["O", 0.1278, 0.5693, 0.4269], ["Zn", 0.9903, 0.6658, 0.5657], ["O", 0.2195, 0.1755, 0.3787], ["Zn", 0.0918, 0.8639, 0.7562], ["N", 0.1522, 0.0409, 0.6024], ["O", 0.1354, 0.1531, 0.8973], ["O", 0.8668, 0.5368, 0.356], ["Nd", 0.7661, 0.0864, 0.646], ["Nd", 0.0881, 0.655, 0.6776], ["Nd", 0.8775, 0.4486, 0.4398], ["N", 0.1802, 0.0308, 0.7999], ["O", 0.431, 0.9261, 0.2447], ["O", 0.9531, 0.7388, 0.808], ["Nd", 0.1722, 0.4798, 0.505], ["N", 0.9492, 0.6706, 0.2399], ["O", 0.621, 0.6599, 0.7766], ["O", 0.7504, 0.869, 0.6364], ["Zn", 0.9928, 0.6075, 0.3037], ["O", 0.4328, 0.3349, 0.8137], ["O", 0.8322, 0.7928, 0.3716], ["O", 0.7466, 0.5112, 0.871], ["O", 0.4148, 0.6237, 0.2708], ["O", 0.0182, 0.0479, 0.509], ["Zn", 0.5133, 0.6816, 0.4673], ["N", 0.1713, 0.7343, 0.5984], ["O", 0.8913, 0.0195, 0.839], ["Nd", 0.8269, 0.0979, 0.5081], ["O", 0.8326, 0.2777, 0.3727], ["O", 0.8724, 0.0558, 0.421], ["O", 0.1346, 0.7822, 0.8839], ["Zn", 0.2791, 0.1946, 0.8534], ["O", 0.0763, 0.2762, 0.7881], ["Nd", 0.2897, 0.662, 0.3692], ["Nd", 0.6722, 0.0571, 0.3836], ["N", 0.3438, 0.5467, 0.7377], ["Zn", 0.0523, 0.3297, 0.6339], ["O", 0.6387, 0.8773, 0.333], ["Zn", 0.3238, 0.7094, 0.5827], ["O", 0.3791, 0.0264, 0.6497], ["Zn", 0.3688, 0.9191, 0.7074], ["Nd", 0.9556, 0.9226, 0.306], ["N", 0.955, 0.8506, 0.7056], ["Zn", 0.4413, 0.5379, 0.3274], ["O", 0.4665, 0.8295, 0.8136], ["Nd", 0.003, 0.9109, 0.873], ["Zn", 0.5593, 0.1847, 0.7086], ["O", 0.8331, 0.3116, 0.861], ["N", 0.3705, 0.7097, 0.5097], ["N", 0.856, 0.7252, 0.5677], ["Zn", 0.9555, 0.7184, 0.3876], ["N", 0.6936, 0.256, 0.6616], ["O", 0.7367, 0.0929, 0.2537], ["O", 0.2103, 0.3949, 0.5873], ["N", 0.7241, 0.3919, 0.5358], ["O", 0.4401, 0.674, 0.6252], ["N", 0.4971, 0.1033, 0.7719], ["Nd", 0.6347, 0.297, 0.8317], ["O", 0.2064, 0.324, 0.4631], ["Nd", 0.2129, 0.7939, 0.4787], ["Nd", 0.7927, 0.6275, 0.7471], ["O", 0.1255, 0.4964, 0.8699], ["O", 0.7824, 0.7717, 0.8894], ["Zn", 0.5303, 0.8985, 0.5063], ["O", 0.1227, 0.9194, 0.4351], ["N", 0.0357, 0.4341, 0.6886], ["O", 0.3453, 0.194, 0.478], ["O", 0.9495, 0.3106, 0.4747], ["O", 0.6106, 0.3416, 0.424], ["Zn", 0.2099, 0.5039, 0.2677], ["O", 0.0921, 0.814, 0.3326], ["Nd", 0.6533, 0.3511, 0.3381], ["Zn", 0.1446, 0.4176, 0.7397], ["O", 0.5556, 0.5411, 0.5017], ["O", 0.5423, 0.936, 0.689], ["Nd", 0.2855, 0.0094, 0.3672], ["Nd", 0.9724, 0.0614, 0.7562], ["Nd", 0.4266, 0.3893, 0.4248], ["Zn", 0.737, 0.5608, 0.5091], ["O", 0.0178, 0.5497, 0.5213], ["Zn", 0.847, 0.3801, 0.7036], ["Nd", 0.0336, 0.2666, 0.3943], ["Zn", 0.0304, 0.0003, 0.6574], ["Nd", 0.5866, 0.8477, 0.2532], ["Nd", 0.0032, 0.2489, 0.866], ["Zn", 0.923, 0.2009, 0.2622], ["Zn", 0.2279, 0.9223, 0.5925], ["Zn", 0.5942, 0.0018, 0.7631], ["Nd", 0.2387, 0.2303, 0.5458], ["H", 0.8164, 0.8124, 0.2105], ["H", 0.8638, 0.6768, 0.2423], ["H", 0.6552, 0.3263, 0.219], ["H", 0.9323, 0.6084, 0.2102], ["H", 0.4241, 0.1314, 0.9164], ["H", 0.1634, 0.7647, 0.9157], ["H", 0.7421, 0.5927, 0.8792], ["H", 0.2217, 0.5542, 0.8725]]}, "definitions": "The barrier for holes is the channel's valence edge less the insulator's, and that for electrons is the insulator's conduction edge less the channel's. By our own rule, the glass's valence edge passes over one filled level for every 20 anions, which in oxides usually puts it 0.2 to 0.7 eV under the highest, and with nitrogen can put it further. Its conduction edge passes over up to as many empty levels that are spread over fewer than ten atoms.", "run_times": ["r²SCAN and HSE06 on the channel in our DFT code, 2 runs (3 to 12 atoms): 24 to 45 s each on 16 vCPUs (AMD EPYC, Intel Xeon).", "melt, quench and vibrations of the glass with PET-MAD, 6 runs (111 atoms): 987 to 1,291 s each on 4 vCPUs (Intel Xeon).", "r²SCAN relaxation of the glass in our DFT code, with no result: 482 s on 16 vCPUs (AMD EPYC).", "r²SCAN relaxation of the glass in our DFT code, 5 runs (111 atoms): 195 to 603 s each on 16 vCPUs (AMD EPYC).", "levels of the glass in our DFT code, once with HSE06 and twice with dielectric-dependent PBE0, 5 runs (111 atoms): 433 to 662 s each on 16 vCPUs (AMD EPYC, Intel Xeon).", "melt and quench of the film with PET-MAD, 16 runs (144 atoms): 1,011 to 2,957 s each on 4 vCPUs (AMD EPYC, Intel Xeon).", "relaxation of the sheet on the film with PET-MAD and D3, 16 runs (180 atoms): 258 to 596 s each on 4 vCPUs (AMD EPYC, Intel Xeon).", "r²SCAN+rVV10 relaxation of the stack in our DFT code, 16 runs (180 atoms): 125 to 251 s each on 16 vCPUs (AMD EPYC)."]}